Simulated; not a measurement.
{"formula": "Sn2GeAsP2", "space_group": "Fmm2", "property": "Bader charges", "method": {"name": "r²SCAN, with Bader's analysis of the density", "program": "our DFT code", "known_error": "In our tests on over 100 crystals, our DFT code's and VASP's mean charges of an element differed by 0.01 e in the median, and by about 0.3 e at most, in perchlorates, where our DFT code's match a calculation with all the electrons."}, "notes": ["A Bader charge is not an oxidation state: in a salt it's usually smaller, and in an alloy it also counts how the atoms share the space.", "Our own script averages the atoms' charges, and gives any maximum of the density on a bond between two like atoms of a non-metal or metalloid to those atoms.", "Electrons between the atoms, as in an electride, count as an atom's unless the density has a maximum there.", "The values leave out spin–orbit coupling."], "values": {"mean_charges_e": {"Sn": 0.89, "Ge": 0.45, "As": -0.54, "P": -0.84}, "mean_basin_volumes_Å3": {"Sn": 20.4, "Ge": 18.6, "As": 24.4, "P": 23.4}}, "structure": {"cell": {"a": 5.37, "b": 16.006, "c": 6.082}, "sites": [["Sn", "8c", 0, 0.1686, 0], ["Ge", "4a", 0, 0, 0.4856], ["As", "4a", 0, 0, 0.8987], ["P", "8c", 0, 0.1633, 0.4259]], "relaxed_in": "r²SCAN", "starting_structure": "a calculated one from the Alexandria database"}, "ground_state": {"method": "r²SCAN", "program": "our DFT code", "energy_above_hull_meV_per_atom": 87, "magnetic_order": "none"}, "run_times": {"this_property": ["Our DFT code, r²SCAN single point with Bader charges (6 atoms, 648 k-points): 35 s on 4 vCPUs (AMD EPYC)."]}}